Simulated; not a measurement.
{"formula": "CaZnOS", "space_group": "P6_3mc", "property": "relaxed structure and ground state", "method": {"name": "PBE+D3", "program": "dft", "in_general": "The crystal is relaxed with density functional theory in a plane-wave PAW code, using PBE+D3, with spin. That is PBE, a GGA functional, with the D3(BJ) correction for dispersion forces. DFT starts from a learned potential's guess (PET-MAD or PET-OMat) where that lies near the starting structure, and from the starting structure too where the guess goes far. A few collinear magnetic orders are tried wherever a moment survives, and the relaxation keeps the starting symmetry unless such an order lowers it. All this is at 0 K, for perfectly ordered crystals, without zero-point energy, spin–orbit coupling or a Hubbard U."}, "structure": {"cell": {"a": 3.735, "c": 11.313}, "sites": [["Ca", "2b", "1/3", "2/3", 0], ["Zn", "2a", 0, 0, 0.2302], ["O", "2a", 0, 0, 0.0615], ["S", "2b", "1/3", "2/3", 0.3132]], "relaxed_in": "PBE+D3", "starting_structure": "a calculated one from the Materials Project", "before_relaxation": {"space_group": "P6_3mc", "cell": {"a": 3.779, "c": 11.515}, "sites": [["Ca", "2b", "1/3", "2/3", 0], ["Zn", "2a", 0, 0, 0.2287], ["O", "2a", 0, 0, 0.0609], ["S", "2b", "1/3", "2/3", 0.3107]]}}, "values": {"volume_Å3_per_atom": 17.09, "density_g_per_cm3": 3.73, "formation_energy_eV_per_atom": -1.943, "band_gap_eV": 2.85, "least_direct_gap_eV": 2.85, "magnetic_order": "none"}, "notes_on_the_results": {"notes": ["Relaxed CaZnOS: space group P6_3mc, 8 atoms in the primitive cell, 17.09 Å³ per atom, 3.73 g/cm³", "Neighbours: Ca has 3 O at 2.27 Å and 3 S at 3.02 Å [CaO₃S₃ octahedron, angles 76 to 111°; 1 more S at 3.54 Å]. Zn has 1 O at 1.91 Å and 3 S at 2.35 Å [ZnOS₃ tetrahedron, angles 105 to 114°]. O has 1 Zn at 1.91 Å and 3 Ca at 2.27 Å. S has 3 Zn at 2.35 Å and 3 Ca at 3.02 Å. The shortest Ca–Zn distance is 3.38 Å, Ca–Ca 3.74 Å and Zn–Zn 3.74 Å.", "Formation energy: −1.943 eV per atom, from fcc Ca (space group Fm-3m), hcp Zn (space group P6_3/mmc), O₂ molecules and orthorhombic S₈ (space group Fddd).", "Magnetism: no moments survive from a start with parallel spins.", "Band gap (PBE+D3): 2.85 eV, direct, at Γ."]}, "run_times": {"this_calculation": ["PBE+D3 single point, 2 runs (8 atoms): 7 s (400 k-points) and 9 s (72 k-points, spin-polarised) on 4 vCPUs.", "PBE+D3 relaxation (8 atoms, 72 k-points, 6 steps): 14 s on 4 vCPUs (Intel Xeon).", "PBE+D3 single point with band energies, 2 runs (8 atoms, 72 k-points): 4 s (bands at 3 k-points) and 7 s (bands at 63 k-points) on 4 vCPUs (AMD EPYC).", "s-dftd3, D3 dispersion energies at several volumes (8 atoms): 1 s on 4 vCPUs (Intel Xeon).", "Together these used 2.8 vCPU-minutes."]}}